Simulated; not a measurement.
{"formula": "InGa2Sn", "space_group": "Cmcm", "property": "relaxed structure and formation energy", "method": {"name": "r²SCAN", "program": "dft", "known_error": "On alloys and other crystals with few anions or none in our tests, it missed measured formation enthalpies by 0.05 eV per atom and volumes by 1.5% on average. Its competing phases and elements may have used any of our builds. Put on one zero, their energies agreed within 0.13 meV per atom in nine of ten, but about one magnetic run in fifty ended in another state."}, "notes": ["DFT took every step of the relaxation. No distortion of lower symmetry was looked for, except any that an order of spins or orbitals brings, so the crystal may be unstable against one.", "The values with spin–orbit coupling rest on a further run, with no atom moved. All the others leave it out.", "The hull is built from a list of measured and predicted phases of these elements, in the same method. Most of those were relaxed by a learned potential and then loosely by DFT, which in a few left the potential's cell as it was.", "The states at the Fermi level are averaged over about 0.1 eV.", "The formation energy is relative to tetragonal In, α-Ga and grey Sn.", "Our list of phases has no other structure of this formula, so none was compared.", "r²SCAN puts grey tin, the reference for Sn, about 0.1 eV per atom too far below white tin, the metal (against the real difference in Mehl et al., arXiv:2010.07168). So a metal's formation energy can be about 0.1 eV too high for each Sn atom, as our fit to measured intermetallics also finds, with a wide scatter. That changes its energy above the hull only where elemental Sn is a competing phase."], "caution": "Some of these results are doubtful; see the notes after them.", "structure": {"cell": {"a": 4.29, "b": 11.792, "c": 7.272}, "sites": [["In", "4c", 0, 0.0575, 0.25], ["Ga", "8f", 0, 0.3907, 0.046], ["Sn", "4c", 0, 0.7762, 0.25]], "relaxed_in": "r²SCAN", "before_relaxation": {"source": "a calculated one from the Alexandria database", "space_group": "Cmcm", "cell": {"a": 4.229, "b": 11.657, "c": 7.727}, "sites": [["In", "4c", 0, 0.0558, 0.25], ["Ga", "8f", 0, 0.3857, 0.0423], ["Sn", "4c", 0, 0.7761, 0.25]]}}, "values": {"formation_energy_eV_per_atom": 0.113, "energy_above_hull_meV_per_atom": 113, "cohesive_energy_eV_per_atom": 2.72, "band_gap_eV": 0.0, "states_at_fermi_level_per_eV_per_atom": 0.4, "unenhanced_sommerfeld_coefficient_mJ_per_K2_per_mol_of_atoms": 0.94, "density_g_per_cm3": 6.73, "volume_Å3_per_atom": 22.99, "magnetic_order": "none", "formation_energy_with_spin_orbit_eV_per_atom": 0.114, "band_gap_with_spin_orbit_eV": 0.0, "states_at_fermi_level_with_spin_orbit_per_eV_per_atom": 0.4, "dimensions_of_bonding": 3, "is_polar": false, "nearest_neighbours_Å": {"Ga–Ga": 2.66, "Ga–Sn": 2.92, "In–Ga": 3.1}, "neighbours": {"In": "8 Ga (4 at 3.10 and 4 at 3.27 Å) and 3 Sn (1 at 3.32 and 2 at 3.35 Å)", "Ga": "2 Ga at 2.66 and 2.97 Å, 3 Sn (1 at 2.92 and 2 at 2.94 Å) and 4 In (2 at 3.10 and 2 at 3.27 Å)", "Sn": "6 Ga (2 at 2.92 and 4 at 2.94 Å) and 3 In (1 at 3.32 and 2 at 3.35 Å)"}, "shortest_distances_of_other_pairs_Å": {"In–In": 3.88}, "lowest_mixture_of_other_formulas": [{"formula": "Ga", "share_of_atoms": 0.5}, {"formula": "In", "share_of_atoms": 0.25}, {"formula": "Sn", "share_of_atoms": 0.25}], "energy_above_that_mixture_meV_per_atom": 113, "lower_form_from_a_second_start": {"space_group": "Cmcm", "cell": {"a": 5.287, "b": 10.973, "c": 6.362}, "sites": [["In", "4c", 0, 0.0987, 0.25], ["Ga", "8f", 0, 0.3848, 0.043], ["Sn", "4c", 0, 0.8093, 0.25]]}}, "notes_on_the_results": {"notes": ["Started from a learned potential's guess instead, DFT relaxes the crystal into another form, with space group Cmcm and 23.07 Å³ per atom, which is 7 meV per atom lower, and which the energy above the hull doesn't count.", "Neighbours in that form: In has 5 Sn (1 at 3.18, 2 at 3.34 and 2 at 3.51 Å) and 6 Ga (4 at 3.24 and 2 at 3.40 Å). Ga has 2 Ga at 2.59 and 2.63 Å, 3 Sn (1 at 2.83 and 2 at 3.07 Å) and 3 In (2 at 3.24 and 1 at 3.40 Å). Sn has 6 Ga (2 at 2.83 and 4 at 3.07 Å) and 5 In (1 at 3.18, 2 at 3.34 and 2 at 3.51 Å). The shortest In–In distance is 3.85 Å.", "The other values and the later notes are of the crystal, and not of that form.", "No moments survive from a start with parallel spins."]}, "run_times": {"relaxation_and_ground_state": ["The learned potential PET-MAD, first guess at the structure, which DFT may not use (8 atoms): 12 s on 4 vCPUs (Intel Xeon).", "r²SCAN single point, 7 runs (8 atoms): from 10 s (162 k-points, light settings) to 22 s (480 k-points) on 4 vCPUs (Intel Xeon), summing to 1.8 min.", "r²SCAN relaxation, 5 runs (8 atoms): from 5 s (240 k-points, 4 steps) to 32 s (540 k-points, 7 steps) on 16 vCPUs, summing to 71 s.", "r²SCAN relaxation (8 atoms, 80 k-points, 5 steps): 16 s on 4 vCPUs (Intel Xeon).", "r²SCAN single point with band energies (8 atoms, 240 k-points, bands at 204 k-points): 10 s on 16 vCPUs (Intel Xeon).", "r²SCAN single point with density of states (8 atoms, 108 k-points, 864-point k-mesh for the density of states): 26 s on 4 vCPUs (Intel Xeon).", "r²SCAN+SOC single point with density of states (8 atoms, 108 k-points, 864-point k-mesh for the density of states): 12 s on 16 vCPUs (AMD EPYC).", "Together these used 36 vCPU-minutes."]}}